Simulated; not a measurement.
{"series": "The ions of FeHₙ(CO)3, in the gas", "what_changes": "the number of H ligands, n", "about": "These values are gathered from the members' own records, and the series may have further members that aren't given here. A pair of members is compared in the methods that have both. The methods disagree on it if two put it in opposite orders, each by more than any stated margin, and it's otherwise too close to tell if one is within that margin. Signs are counted likewise. A percentage is null where the mean size is within the margin. Agreement between methods doesn't show that they're right.", "quantities": [{"quantity": "the vertical ionisation energy, in eV", "methods_and_checks": ["Single points in PySCF, in a triple-zeta basis with diffuse functions (quadruple zeta for CCSD(T)), on ωB97X-D3(BJ) structures, with a shared spin–orbit shift and, unless the value is vertical, zero-point energy. A member may never have been made. The check that follows covers only the members that are marked as within it. On 24 measured vertical ionisation energies of transition metals' compounds (d⁰ and d¹⁰ halides and oxides, metallocenes and two carbonyls), ωB97M-V is off by a mean of 0.22 eV (2.3%), which passes the limit of 5% that was set beforehand, as do its trends."], "members": [{"member": "Fe(CO)3", "note": "CCSD(T) is unsure, since its triples move it by 0.67 eV for this value. In the reference determinant of CCSD(T), Fe(CO)3 is a mixture of spins (⟨S²⟩ is 2.20, against 2.00 for a pure triplet), which makes CCSD(T) and B2GP-PLYP-D3(BJ) less sure.", "ωB97M-V": 7.28, "PBE0-D3(BJ)": 7.5, "r²SCAN-D4": 8.07, "B2GP-PLYP-D3(BJ)": 7.74, "CCSD(T)": 7.5}, {"member": "FeH(CO)3", "ωB97M-V": 7.92, "PBE0-D3(BJ)": 8.07, "r²SCAN-D4": 8.53, "B2GP-PLYP-D3(BJ)": 8.56, "CCSD(T)": 8.14}], "agreement": {"margin": 0.05, "all methods": {"on_each_member's_sign": {"agree": 2, "disagree": 0}, "on_each_pair's_order": {"agree": 1, "disagree": 0}}, "PBE0-D3(BJ) against ωB97M-V": {"on_each_member's_sign": {"agree": 2, "disagree": 0}, "on_each_pair's_order": {"agree": 1, "disagree": 0}, "mean_difference": 0.185, "mean_absolute_difference_as_percent_of_the_mean_size": 2.4, "mean_absolute_difference_in_changes_between_members_as_percent_of_their_mean_size": 10.9}, "r²SCAN-D4 against ωB97M-V": {"on_each_member's_sign": {"agree": 2, "disagree": 0}, "on_each_pair's_order": {"agree": 1, "disagree": 0}, "mean_difference": 0.7, "mean_absolute_difference_as_percent_of_the_mean_size": 9.2, "mean_absolute_difference_in_changes_between_members_as_percent_of_their_mean_size": 28.1}, "B2GP-PLYP-D3(BJ) against ωB97M-V": {"on_each_member's_sign": {"agree": 2, "disagree": 0}, "on_each_pair's_order": {"agree": 1, "disagree": 0}, "mean_difference": 0.55, "mean_absolute_difference_as_percent_of_the_mean_size": 7.2, "mean_absolute_difference_in_changes_between_members_as_percent_of_their_mean_size": 28.1}, "CCSD(T) against ωB97M-V": {"on_each_member's_sign": {"agree": 2, "disagree": 0}, "on_each_pair's_order": {"agree": 1, "disagree": 0}, "mean_difference": 0.22, "mean_absolute_difference_as_percent_of_the_mean_size": 2.9, "mean_absolute_difference_in_changes_between_members_as_percent_of_their_mean_size": 0.0}}}, {"quantity": "the adiabatic ionisation energy, in eV", "methods_and_checks": ["Single points in PySCF, in a triple-zeta basis with diffuse functions (quadruple zeta for CCSD(T)), on ωB97X-D3(BJ) structures, with a shared spin–orbit shift and, unless the value is vertical, zero-point energy. A member may never have been made. Each ion has the lowest form that any start reached. Other isomers weren't searched for, and may lie lower. The check that follows covers only the members that are marked as within it. On 23 measured adiabatic ionisation energies of transition metals' compounds (small oxides, carbonyls, Cp compounds and three monofluorides), ωB97M-V is off by a mean of 0.22 eV (2.9%), which passes the limit of 5% that was set beforehand, as do its trends."], "members": [{"member": "Fe(CO)3", "note": "It's within the check. ωB97M-V is 0.54 eV from CCSD(T) for this value, so the main value is unsure. CCSD(T) is unsure, since its triples move it by 0.91 eV for this value. Its own record has more doubts.", "ωB97M-V": 6.62, "PBE0-D3(BJ)": 7.05, "r²SCAN-D4": 7.84, "B2GP-PLYP-D3(BJ)": 7.31, "CCSD(T)": 7.16}, {"member": "FeH(CO)3", "note": "ωB97M-V is 0.42 eV from CCSD(T) for this value, so the main value is unsure. CCSD(T) is unsure, since its triples move it by 0.75 eV for this value.", "ωB97M-V": 7.45, "PBE0-D3(BJ)": 7.76, "r²SCAN-D4": 8.35, "B2GP-PLYP-D3(BJ)": 8.37, "CCSD(T)": 7.87}], "agreement": {"margin": 0.05, "all methods": {"on_each_member's_sign": {"agree": 2, "disagree": 0}, "on_each_pair's_order": {"agree": 1, "disagree": 0}}, "PBE0-D3(BJ) against ωB97M-V": {"on_each_member's_sign": {"agree": 2, "disagree": 0}, "on_each_pair's_order": {"agree": 1, "disagree": 0}, "mean_difference": 0.37, "mean_absolute_difference_as_percent_of_the_mean_size": 5.3, "mean_absolute_difference_in_changes_between_members_as_percent_of_their_mean_size": 14.5}, "r²SCAN-D4 against ωB97M-V": {"on_each_member's_sign": {"agree": 2, "disagree": 0}, "on_each_pair's_order": {"agree": 1, "disagree": 0}, "mean_difference": 1.06, "mean_absolute_difference_as_percent_of_the_mean_size": 15.1, "mean_absolute_difference_in_changes_between_members_as_percent_of_their_mean_size": 38.6}, "B2GP-PLYP-D3(BJ) against ωB97M-V": {"on_each_member's_sign": {"agree": 2, "disagree": 0}, "on_each_pair's_order": {"agree": 1, "disagree": 0}, "mean_difference": 0.805, "mean_absolute_difference_as_percent_of_the_mean_size": 11.4, "mean_absolute_difference_in_changes_between_members_as_percent_of_their_mean_size": 27.7}, "CCSD(T) against ωB97M-V": {"on_each_member's_sign": {"agree": 2, "disagree": 0}, "on_each_pair's_order": {"agree": 1, "disagree": 0}, "mean_difference": 0.48, "mean_absolute_difference_as_percent_of_the_mean_size": 6.8, "mean_absolute_difference_in_changes_between_members_as_percent_of_their_mean_size": 14.5}}}, {"quantity": "the adiabatic electron affinity, in eV", "methods_and_checks": ["Single points in PySCF, in a triple-zeta basis with diffuse functions (quadruple zeta for CCSD(T)), on ωB97X-D3(BJ) structures, with a shared spin–orbit shift and, unless the value is vertical, zero-point energy. A member may never have been made. Each ion has the lowest form that any start reached. Other isomers weren't searched for, and may lie lower. The check that follows covers only the members that are marked as within it. On 36 measured adiabatic electron affinities of transition metals' compounds (mostly oxides and carbonyls, with only two halides), ωB97M-V is off by a mean of 0.20 eV (9.8%), which passes the limit of 12% that was set beforehand, as do its trends."], "members": [{"member": "Fe(CO)3", "note": "The methods disagree on the spin of Fe(CO)3⁻: the quartet is lower in B2GP-PLYP-D3(BJ), by up to 0.21 eV. The relaxed Fe(CO)3⁻ is taken as the doublet in every method. ωB97M-V is 0.39 eV from CCSD(T) for this value, so the main value is unsure. Its own record has more doubts.", "ωB97M-V": 1.36, "PBE0-D3(BJ)": 1.58, "r²SCAN-D4": 1.91, "B2GP-PLYP-D3(BJ)": 1.48, "CCSD(T)": 1.75}, {"member": "FeH(CO)3", "note": "The methods disagree on the spin of FeH(CO)3⁻: the singlet is lower in B2GP-PLYP-D3(BJ), by up to 0.49 eV. The relaxed FeH(CO)3⁻ is taken as the triplet in every method. The double hybrid lies 0.78 eV outside the other functionals' range for this value. Either side may be wrong, as where one determinant describes a species badly. Its own record has more doubts.", "ωB97M-V": 1.53, "PBE0-D3(BJ)": 1.7, "r²SCAN-D4": 1.93, "B2GP-PLYP-D3(BJ)": 0.75, "CCSD(T)": 1.74}], "agreement": {"margin": 0.05, "all methods": {"on_each_member's_sign": {"agree": 2, "disagree": 0}, "on_each_pair's_order": {"agree": 0, "disagree": 1}}, "PBE0-D3(BJ) against ωB97M-V": {"on_each_member's_sign": {"agree": 2, "disagree": 0}, "on_each_pair's_order": {"agree": 1, "disagree": 0}, "mean_difference": 0.195, "mean_absolute_difference_as_percent_of_the_mean_size": 13.5, "mean_absolute_difference_in_changes_between_members_as_percent_of_their_mean_size": 29.4}, "r²SCAN-D4 against ωB97M-V": {"on_each_member's_sign": {"agree": 2, "disagree": 0}, "on_each_pair's_order": {"agree": 0, "disagree": 0, "too_close_to_tell": 1}, "mean_difference": 0.475, "mean_absolute_difference_as_percent_of_the_mean_size": 32.9, "mean_absolute_difference_in_changes_between_members_as_percent_of_their_mean_size": 88.2}, "B2GP-PLYP-D3(BJ) against ωB97M-V": {"on_each_member's_sign": {"agree": 2, "disagree": 0}, "on_each_pair's_order": {"agree": 0, "disagree": 1}, "mean_difference": -0.33, "mean_absolute_difference_as_percent_of_the_mean_size": 31.1, "mean_absolute_difference_in_changes_between_members_as_percent_of_their_mean_size": 529.4}, "CCSD(T) against ωB97M-V": {"on_each_member's_sign": {"agree": 2, "disagree": 0}, "on_each_pair's_order": {"agree": 0, "disagree": 0, "too_close_to_tell": 1}, "mean_difference": 0.3, "mean_absolute_difference_as_percent_of_the_mean_size": 20.8, "mean_absolute_difference_in_changes_between_members_as_percent_of_their_mean_size": 105.9}}}, {"quantity": "the peak of the total cross section for ionisation by electrons, in Å²", "methods_and_checks": ["The binary-encounter-Bethe (BEB) model, on PySCF's Hartree–Fock orbitals with its threshold moved to DFT's ionisation energy, or on G₀W₀'s levels from ωB97X-D3(BJ). Both have core potentials beyond Ne. On 1 measured peak cross section of a transition metal's compound, BEB on Hartree–Fock's levels is off by 0.30 Å² (2.0%), but that is too few to judge."], "members": [{"member": "Fe(CO)3", "note": "In the reference determinant of CCSD(T), Fe(CO)3 is a mixture of spins (⟨S²⟩ is 2.20, against 2.00 for a pure triplet), which makes CCSD(T) and B2GP-PLYP-D3(BJ) less sure.", "BEB on Hartree–Fock's levels": 11.1, "BEB on G₀W₀'s levels": 13.7}, {"member": "FeH(CO)3", "BEB on Hartree–Fock's levels": 11.2, "BEB on G₀W₀'s levels": 13.7}], "agreement": {"BEB on G₀W₀'s levels against BEB on Hartree–Fock's levels": {"on_each_member's_sign": {"agree": 2, "disagree": 0}, "on_each_pair's_order": {"agree": 0, "disagree": 0, "too_close_to_tell": 1}, "mean_difference": 2.55, "mean_absolute_difference_as_percent_of_the_mean_size": 22.9, "mean_absolute_difference_in_changes_between_members_as_percent_of_their_mean_size": 100.0}}}, {"quantity": "the mean static electronic polarisability, in Å³", "methods_and_checks": ["ωB97M-V without its VV10 term, in PySCF, with all electrons in x2c-TZVPPall and diffuse functions. The polarisability is the electronic part alone, from the dipole in small static fields. The check that follows covers only the members that are marked as within it. On 16 measured polarisabilities (of hydrides, halides, three metallocenes and OsO4), ωB97M-V is off by a mean of 0.31 Å³ (3.6%), which passes the limit of 6% that was set beforehand, as do its trends."], "members": [{"member": "Fe(CO)3", "note": "In the reference determinant of CCSD(T), Fe(CO)3 is a mixture of spins (⟨S²⟩ is 2.20, against 2.00 for a pure triplet), which makes CCSD(T) and B2GP-PLYP-D3(BJ) less sure.", "ωB97M-V": 12.6}, {"member": "FeH(CO)3", "ωB97M-V": 11.6}]}]}